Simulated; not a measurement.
{"formula": "Gd2USe5", "space_group": "Pnma", "property": "refractive index and optical absorption", "method": {"name": "r²SCAN by independent particles, moved to HSE06's gap, without excitons, local fields, phonons or spin–orbit coupling", "program": "dft", "known_error": "In our test on PbTe, whose gap spin–orbit coupling nearly closes, this method falsely made it a solar cell of 28% efficiency."}, "notes": ["Spin–orbit coupling, which is left out, splits a partly filled f shell, and may change the gap and this spectrum markedly.", "The onsets share the error of HSE06's gap. We have no test on such magnets, and in our tests on four magnetic dioxides of actinides HSE06 missed the measured gap by 0.3 eV on average.", "The remaining notes are on the crystal's structure and ground state.", "A partly filled 5f shell has several states in r²SCAN, and a calculation can end in one that is up to 0.1 eV per atom above the lowest, with another gap and another ranking of the magnetic orders.", "The ground state's moments on uranium are the spins alone, without the orbital moments that spin–orbit coupling brings. The real moments on uranium, and their order, may be quite different, or they may vanish.", "r²SCAN puts the filled 5f levels of uranium too high and the empty ones too low, so the real gap may be much wider than r²SCAN's.", "The ground state's band edges weren't searched for again with spin–orbit coupling, so its gap with that may be too wide. The ground state's two gaps alone don't show whether spin–orbit coupling has inverted the bands.", "With spin–orbit coupling a gap in r²SCAN is usually too narrow, unless the bands are inverted, so it needn't be nearer the real one than the gap without.", "r²SCAN can choose the wrong magnetic order, or give one to a crystal that really has none."], "caution": "Some of these results are doubtful; see the notes after them.", "values": {"refractive_index_at_long_wavelengths": 2.88, "electronic_permittivity": 8.32, "refractive_index_at_589_nm": 3.22, "refractive_index_at_589_nm_by_polarisation": {"along a": 3.1, "along b": 3.4, "along c": 3.16}, "birefringence_at_long_wavelengths": 0.131, "birefringence_at_589_nm": 0.3, "abbe_number": null, "onset_of_direct_absorption_at_1_per_μm_eV": 1.57, "onset_above_band_gap_eV": 0.01, "onset_of_direct_absorption_at_10_per_μm_eV": 2.84, "direct_absorption_at_589_nm_per_μm": 3.0, "efficiency_of_an_ideal_solar_cell_0.5_μm_thick_by_direct_absorption_percent": 27.8}, "structure": {"cell": {"a": 12.313, "b": 8.353, "c": 7.807}, "sites": [["Gd", "8d", 0.1797, 0.0028, 0.0144], ["U", "4c", 0.4891, 0.25, 0.0791], ["Se", "4c", -0.0003, 0.25, 0.0385], ["Se", "4c", 0.2163, 0.25, 0.2971], ["Se", "4c", 0.3169, 0.25, 0.8255], ["Se", "8d", 0.1002, 0.0453, 0.6613]], "relaxed_in": "r²SCAN", "starting_structure": "a calculated one from the Materials Project"}, "ground_state": {"method": "r²SCAN", "program": "dft", "energy_above_hull_meV_per_atom": 8, "magnetic_order": "antiferromagnetic", "kind_of_order_is_decided_in_this_method": false}, "notes_on_the_results": {"notes": ["Spin–orbit coupling takes much of r²SCAN's gap, so this spectrum, which lacks it, may be far from the real one.", "Every transition is moved up by 1.21 eV, which makes the least direct gap 1.56 eV, as in HSE06. That is also its band gap.", "The transition across r²SCAN's least direct gap, at Γ, is weak: its Kane energy 2|p|²/m is 0.04 eV, as a mean over polarisations (0.00 along a, 0.11 along b and 0.00 along c). The first transition at that point whose mean Kane energy is 1 eV or more lies 2.74 eV higher.", "Some polarisation reaches 1 per μm at 1.56 eV, and at 2.00 eV all of them do, a spread of 0.44 eV. By axis, it is first reached at 2.00 eV along a, 1.56 eV along b and 1.94 eV along c. In between, the strongest absorption falls back to 0.68 per μm, at 1.91 eV.", "Up to 9 eV, the mean ε₂, smoothed by 0.1 eV, has peaks of 1.2 at 1.7 eV and 10 at 6.3 eV.", "Light of 589 nm lies above the direct gap, so the index there is the real part of a complex one, which we haven't tested and which can change fast with the wavelength. The mean index rises by 0.2085 from 656 to 486 nm, for an Abbe number of 10.7, which doesn't count, since the crystal absorbs at or near those wavelengths.", "Sunlight (AM1.5G) offers 26.9 mA/cm² above the band gap of 1.56 eV, of which a film 500 nm thick on a mirror, with no reflection at its front, absorbs 24.0. With only the radiative loss of a perfect absorber with that gap, a film's efficiency would be 27.8%. That is as uncertain as the absorption near the edge.", "The shift exceeds the gap that it corrects, so the strength of the absorption near the edge is uncertain. Where that absorption is strong, the index is uncertain too, even at long wavelengths. In a magnet one shift for all transitions is crude, and those within an ion's own shell, which colour many such crystals, are missing. With uranium, spin–orbit coupling could lower the edge by anything from almost nothing to about 1.2 eV, and no value from this spectrum is corrected for that. If p, d or f levels of uranium form a band edge, spin–orbit coupling mixes them, which can brighten a weak or forbidden transition, though not one that parity forbids, and can shrink the spread between polarisations. r²SCAN misplaces the f levels of Gd and uranium, so the transitions from or to them are unreliable.", "The remaining notes are on the crystal's structure and ground state.", "The magnetic order is undecided, since the lowest states are too close to rank with confidence.", "The gap depends on the order: in r²SCAN and on the same k-points, another state, with a net moment of 2.0 μB per formula unit, has a gap that is 0.07 eV narrower."]}, "run_times": {"this_property": ["HSE06 single point with band energies, 2 runs (32 atoms, 8 k-points, bands at 4 k-points, spin-polarised): 30 to 71 min each on 32 vCPUs (AMD EPYC).", "PBEsol+U single point, 2 runs (32 atoms, 4 k-points, spin-polarised): 3.0 to 12 min each on 4 vCPUs (Intel Xeon).", "PBEsol+U search for the lowest filling of the orbitals (32 atoms, 4 k-points, spin-polarised, light settings): 11 min on 16 vCPUs (AMD EPYC).", "r²SCAN single point with independent-particle optics, 2 runs (32 atoms, 64 k-points, spin-polarised): 24 min (1 k-point for the optics, 184 empty bands) and 4.5 h (290 empty bands, k·p interpolation between the k-points) on 16 vCPUs.", "Together these used 136 vCPU-hours."]}}